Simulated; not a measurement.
{"formula": "Ba2Cu2O5", "space_group": "Pna2_1", "property": "a calculation that gave no result", "of": {"calculation": "a switching path"}, "method": {"name": "a switching path, for the crystal as relaxed in r²SCAN", "program": "The DFT code for the ground state"}, "notes": ["The remaining notes are on the crystal's structure and ground state.", "In our tests on oxides and fluorides of Cu or Ag that is beyond divalent, the gap in r²SCAN was typically 45 to 65% narrower than HSE06's, which may itself be too wide."], "caution": "The crystal's structure or ground state is in some doubt; see the notes after the results.", "structure": {"cell": {"a": 10.596, "b": 4.125, "c": 13.91}, "sites": [["Ba", "4a", 0.0434, 0.1818, 0], ["Ba", "4a", 0.2088, 0.171, 0.3227], ["Cu", "4a", 0.0126, 0.3406, 0.708], ["Cu", "4a", 0.2346, 0.1569, 0.6188], ["O", "4a", 0.044, 0.6642, 0.331], ["O", "4a", 0.0819, 0.3274, 0.5865], ["O", "4a", 0.1255, 0.4425, 0.1624], ["O", "4a", 0.164, 0.1617, 0.7405], ["O", "4a", 0.2085, 0.672, 0.9964]], "relaxed_in": "r²SCAN", "starting_structure": "a calculated one from the Materials Project"}, "ground_state": {"method": "r²SCAN", "program": "dft", "energy_above_hull_meV_per_atom": 28, "magnetic_order": "none"}, "notes_on_the_results": {"notes": ["The polarisation would be the change from a reference, a non-polar structure halfway to the reversed crystal, and each near one that DFT was given couldn't be relaxed, or changed too far as it relaxed. The search went on to far references, which take a large shear, or a shift of over 1.2 Å for some atom or 0.56 Å as a root mean square. Their paths' values are printed only for comparison, since a real crystal may well not switch by so long a route. A far one, in space group C2/c, lies 2.6 meV per atom above the crystal. Its unrelaxed path's barrier is 253 meV per atom, and it carries 1.3 μC/cm². A far one, in space group Pnma, lies 447 meV per atom above the crystal. It gives no polarisation, since it has no gap, or one under 0.15 eV, in r²SCAN (whose gaps are usually too narrow). Of six far references that were found, DFT was given only the two that a learned potential, PET-OMat, chose after relaxing each itself. No value here is the potential's.", "The remaining notes are on the crystal's structure and ground state.", "Learned potentials relaxed some other structures of this formula and put them higher, and DFT didn't calculate them, so one may still be lower."]}, "run_times": {"this_calculation": ["r²SCAN relaxation, 7 runs (36 atoms): from 11 s (36 k-points, 2 steps) to 84 s (20 k-points, 14 steps) on 16 vCPUs, summing to 5.0 min.", "r²SCAN single point, 3 runs: from 18 s (18 atoms, 144 k-points) to 53 s (36 atoms, 144 k-points) on 16 vCPUs (Intel Xeon), summing to 1.9 min.", "The learned potential PET-OMat, screening of polarisation-switching paths (36 atoms, 6 paths): 80 s on 4 vCPUs (AMD EPYC).", "r²SCAN single point with band energies (18 atoms, 40 k-points, bands at 62 k-points): 15 s on 16 vCPUs (Intel Xeon).", "r²SCAN single point with band energies (18 atoms, 40 k-points, bands at 10 k-points): 26 s on 4 vCPUs (Intel Xeon).", "r²SCAN single point with Berry-phase polarisation, 11 runs (36 atoms, 42 k-points): 13 to 54 s each on 16 vCPUs, summing to 5.6 min.", "Together these used 3.5 vCPU-hours."]}}